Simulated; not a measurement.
{"material": "amorphous Ta₇₉La₁₄Al₇ oxide", "family": "optical oxide films and glasses", "design": {"base": "Ta", "second": "Al", "second_percent": 7, "third": "La", "third_percent": 14, "fourth": null, "fourth_percent": 0}, "nominal_atomic_percent": {"Al": 2.13, "La": 4.26, "O": 69.6, "Ta": 24.01}, "method": "One cell of this glass, which learned potentials quenched from the melt and DFT then relaxed. One cell's values scatter about the glass's. Springs kept the hot anions from pairing. So fast a quench leaves more disorder than a real glass has, and the composition may really crystallise or unmix. VASP then calculated the cells in r²SCAN+rVV10 at one k-point, without spin. A cell counts as relaxed if no force is over 0.15 eV/Å. A learned potential proposes how the ions follow a strain or a field, and directions in which it slides are pinned. That can leave one cell's modulus a fifth too high. The moduli are Voigt's averages, an upper bound. Neighbours are counted within 1.32 times the cation's usual distance to its three nearest anions, and their means are over the cations. The mean bond length averages each kind of bond's median. The formation energy is from the elements' crystals and molecules, whose runs had their own cutoff and k-meshes, with no correction. The electrons' responses are plain r²SCAN's. The spectrum is of independent electrons on a finer mesh, with the empty bands raised by HSE06's shift. Tauc's line is fitted where α is 30,000 to 200,000 per cm, and no gap is given where it ends well below the cells' lowest transitions. The index is at 633 nm, from ε∞ in a finite field, with that spectrum's dispersion.", "check_against_measurements": {"summary": "Against measurements on dense films and bulk glasses of oxides and oxynitrides, this method's mean error, and its root-mean-square error in a change, were: density 1% low and 5% (45 cases); Young's modulus 18% low and 21% (29 cases); index 1% high and 3% (34 cases); dielectric constant κ 3% low and 37% (76 cases); Tauc gap 13% low and 23% (31 cases, and 1 with no value). Over amorphous materials of all sorts, they were 1% high and 2% for 50 bond lengths, and 1% high and 13% for 53 coordination numbers. No formation energy or thermal conductivity was compared.", "properties": {"density": {"bar": "met", "least_change_taken_as_resolved": "12%"}, "Young's modulus": {"bar": "missed, with an error in a change of 21% (23% among films), against a bar of 11% and 64% for predicting no change", "least_change_taken_as_resolved": "26%"}, "refractive index": {"bar": "missed, with an error in a change of 4.1% among films, against a bar of 3.5% and 19% for predicting no change", "least_change_taken_as_resolved": "7%"}, "dielectric constant κ": {"bar": "missed, with an error in a change of 37% (45% among films), against a bar of 15% and 90% for predicting no change", "least_change_taken_as_resolved": "57%"}, "Tauc gap": {"bar": "missed, with an error in a change of 23%, against a bar of 9% and 39% for predicting no change", "least_change_taken_as_resolved": "26%"}, "mean bond length": {"bar": "missed, with an error in a change of 2.7% among films, against a bar of 2% and 22% for predicting no change", "least_change_taken_as_resolved": "4%"}, "mean coordination number": {"bar": "missed, with an error in a change of 13% (15% among films), against a bar of 10% and 69% for predicting no change", "least_change_taken_as_resolved": "17%"}}}, "atoms_in_the_cell": {"Al": 2, "La": 4, "O": 69, "Ta": 24}, "density_g_per_cm3": 7.062, "youngs_modulus_gpa": 90.537, "mean_coordination": 5.8, "mean_bond_length_angstrom": 2.049, "formation_energy_ev_per_atom": -3.14, "static_dielectric_constant": 16.375, "refractive_index": 2.028, "tauc_gap_ev": 4.911, "bulk_modulus_gpa": 69.444, "shear_modulus_gpa": 35.291, "electronic_dielectric_constant": 3.959, "hse06_gap_between_levels_at_gamma_ev": 4.88, "failures": [], "structure_from_the_learned_potential": {"cubic_cell_side_angstrom": 11.269, "positions_angstrom": {"Al": [[3.707, 10.056, 9.824], [11.185, 2.54, 4.377]], "La": [[1.368, 10.539, 7.279], [6.322, 10.147, 0.721], [4.201, 7.702, 3.712], [0.578, 4.309, 7.524]], "O": [[1.981, 10.608, 9.721], [4.655, 6.906, 6.035], [5.444, 3.507, 0.011], [0.196, 6.234, 1.85], [3.564, 9.856, 7.964], [1.76, 10.023, 2.478], [0.082, 1.015, 3.518], [2.338, 8.071, 6.525], [6.135, 5.624, 9.443], [4.999, 1.693, 4.709], [5.411, 10.725, 9.681], [9.94, 3.311, 8.354], [7.028, 3.562, 2.253], [5.771, 8.421, 7.572], [9.985, 3.333, 3.381], [6.716, 7.725, 4.574], [0.3, 2.765, 10.529], [5.749, 8.207, 1.985], [7.943, 1.355, 7.259], [10.088, 10.86, 7.201], [0.391, 8.081, 0.186], [2.704, 7.711, 1.512], [10.632, 2.316, 6.037], [5.683, 5.782, 3.061], [9.304, 7.155, 10.864], [4.168, 4.242, 5.308], [3.784, 10.134, 0.379], [8.932, 2.412, 0.805], [1.064, 10.022, 5.075], [11.19, 0.058, 11.147], [11.008, 8.476, 6.889], [2.76, 1.549, 6.19], [11.046, 5.639, 9.297], [5.348, 3.489, 7.982], [8.337, 8.423, 2.716], [1.781, 5.874, 10.856], [9.538, 10.473, 4.41], [6.606, 8.278, 10.473], [7.813, 10.138, 8.327], [6.58, 5.499, 6.727], [10.729, 9.49, 1.942], [2.36, 1.235, 0.562], [10.009, 4.649, 0.511], [8.141, 7.357, 8.224], [5.176, 0.843, 7.329], [4.889, 0.273, 2.235], [8.606, 10.105, 0.214], [7.143, 6.065, 0.723], [6.714, 10.462, 5.438], [8.572, 5.656, 2.899], [0.335, 5.908, 5.894], [10.319, 9.168, 9.382], [4.422, 5.718, 0.667], [10.943, 8.178, 3.925], [1.492, 3.316, 4.548], [1.928, 7.343, 3.873], [6.702, 1.797, 9.613], [3.677, 6.163, 8.22], [3.643, 8.164, 9.77], [0.521, 1.216, 8.376], [8.146, 4.136, 10.014], [8.481, 8.472, 6.047], [9.348, 1.224, 9.556], [3.026, 1.681, 9.23], [2.965, 3.905, 7.502], [4.216, 9.946, 4.367], [4.018, 3.51, 2.714], [2.738, 1.189, 3.308], [7.051, 10.684, 3.05]], "Ta": [[0.795, 7.883, 2.262], [3.238, 2.628, 4.343], [8.933, 3.975, 2.056], [6.865, 7.342, 6.511], [1.272, 1.078, 10.19], [9.354, 9.162, 7.769], [5.364, 4.349, 1.799], [5.482, 11.246, 4.159], [7.516, 6.825, 10.107], [0.722, 7.625, 5.466], [9.764, 1.525, 7.573], [3.765, 2.146, 7.64], [6.362, 3.707, 9.703], [0.021, 10.474, 3.624], [4.61, 5.061, 6.895], [7.97, 9.485, 4.289], [3.222, 6.888, 11.211], [10.33, 9.684, 11.255], [3.041, 11.253, 1.746], [10.969, 6.189, 11.036], [7.18, 6.932, 2.414], [6.594, 0.342, 8.424], [9.669, 2.853, 10.388], [3.874, 7.999, 7.655]]}}, "structure_relaxed_by_dft": {"cubic_cell_side_angstrom": 11.251, "positions_angstrom": {"Al": [[3.705, 10.092, 9.844], [11.118, 2.487, 4.402]], "La": [[1.461, 10.68, 7.242], [6.351, 10.11, 0.717], [4.242, 7.737, 3.751], [0.645, 4.185, 7.434]], "O": [[1.947, 10.554, 9.728], [4.759, 6.93, 6.069], [5.476, 3.455, 0.025], [0.326, 6.206, 1.814], [3.601, 9.932, 7.976], [1.612, 9.971, 2.43], [0.04, 0.976, 3.539], [2.486, 8.22, 6.389], [5.968, 5.627, 9.393], [5.004, 1.696, 4.696], [5.419, 10.754, 9.735], [9.865, 3.398, 8.218], [6.931, 3.497, 2.341], [5.819, 8.437, 7.614], [9.853, 3.197, 3.426], [6.846, 7.514, 4.524], [0.426, 2.787, 10.568], [5.73, 8.185, 2.01], [7.987, 1.237, 7.241], [10.172, 10.81, 7.276], [0.332, 8.114, 0.226], [2.704, 7.731, 1.446], [10.685, 2.272, 6.087], [5.627, 5.752, 3.042], [9.269, 7.043, 10.857], [4.1, 4.233, 5.422], [3.782, 10.066, 0.429], [8.843, 2.599, 0.59], [0.969, 9.973, 5.1], [11.162, 0.103, 11.153], [10.971, 8.355, 6.891], [2.788, 1.579, 6.232], [10.881, 5.119, 9.579], [5.386, 3.46, 7.997], [8.247, 8.428, 2.638], [1.735, 6.073, 10.643], [9.413, 10.392, 4.45], [6.642, 8.195, 10.5], [7.839, 10.102, 8.365], [6.589, 5.438, 6.751], [10.568, 9.463, 1.965], [2.366, 1.132, 0.648], [10.028, 4.652, 0.658], [8.135, 7.278, 8.195], [5.255, 0.832, 7.324], [4.977, 0.535, 2.039], [8.563, 10.176, 0.136], [7.019, 5.947, 0.715], [6.205, 10.035, 5.173], [8.591, 5.63, 2.814], [0.624, 5.936, 5.956], [10.263, 9.078, 9.423], [4.288, 5.611, 0.665], [10.944, 8.118, 3.915], [1.436, 3.299, 4.573], [1.983, 7.388, 3.819], [6.811, 1.851, 9.572], [3.556, 6.233, 8.147], [3.733, 8.213, 9.733], [0.611, 1.305, 8.387], [8.131, 4.432, 9.933], [8.371, 8.571, 6.065], [9.47, 1.469, 9.577], [3.133, 1.548, 9.275], [3.008, 3.869, 7.687], [3.992, 10.104, 3.605], [3.927, 3.522, 2.76], [2.718, 1.187, 3.345], [7.132, 10.838, 3.054]], "Ta": [[0.817, 7.937, 2.247], [3.198, 2.635, 4.376], [8.824, 3.846, 2.07], [6.862, 7.286, 6.527], [1.322, 1.077, 10.267], [9.383, 9.119, 7.763], [5.289, 4.303, 1.793], [5.43, 0.065, 3.91], [7.492, 6.702, 10.064], [0.829, 7.678, 5.461], [9.784, 1.492, 7.668], [3.839, 2.115, 7.699], [6.4, 3.724, 9.707], [11.147, 10.422, 3.639], [4.607, 5.063, 6.991], [7.833, 9.392, 4.233], [3.254, 6.917, 11.14], [10.295, 9.721, 0.002], [3.098, 11.127, 1.861], [10.965, 6.177, 11.138], [7.154, 6.838, 2.401], [6.641, 0.332, 8.464], [9.85, 3.272, 10.262], [3.934, 8.074, 7.659]]}}, "run_times": ["melt and quench on the learned potential PET-MAD-S 1.6 (with VASP's single points, to correct its pressure), 6 runs (98 to 99 atoms): 8,064 to 13,897 s each on 4 vCPUs (AMD EPYC).", "r²SCAN+rVV10 relaxation in VASP, 6 runs (98 to 99 atoms): 634 to 4,164 s each on 16 vCPUs (AMD EPYC).", "r²SCAN response to a field in VASP, 4 runs (98 to 99 atoms): 1,457 to 3,545 s each on 16 vCPUs (AMD EPYC, Intel Xeon).", "r²SCAN+rVV10 force constants in VASP, 4 runs (98 to 99 atoms): 847 to 2,436 s each on 16 vCPUs (AMD EPYC).", "r²SCAN+rVV10 elastic constants in VASP, 6 runs (98 to 99 atoms): 1,095 to 2,403 s each on 16 vCPUs (AMD EPYC, Intel Xeon).", "HSE06 levels in VASP, 4 runs (98 to 99 atoms): 264 to 620 s each on 16 vCPUs (AMD EPYC, Intel Xeon).", "r²SCAN optical spectrum in VASP, 4 runs (98 to 99 atoms): 631 to 1,606 s each on 16 vCPUs (AMD EPYC, Intel Xeon)."]}